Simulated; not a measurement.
{"formula": "Na6MgS4", "space_group": "P6_3mc", "property": "self-trapping of a carrier as a small polaron", "of": {"carrier": "electron"}, "method": {"name": "r²SCAN supercell at one k-point, searched from several distortions in PBEsol, with the carrier's self-interaction avoided by taking its energy from an orbital of the distorted, neutral cell and its forces from a run with a twentieth of it", "program": "VASP 6.6.1, with our DFT code for the permittivities", "known_error": "In 34 cases in oxides and halides, of which only three were free holes, it agreed with measurement on whether a carrier traps itself."}, "notes": ["A starting distortion around a single atom was calculated for Na, and for no other element.", "Only a few of the crystal's bonds and sites were distorted, so a trap elsewhere isn't ruled out.", "The remaining notes are on the crystal's structure and ground state.", "The gap in r²SCAN is typically 20 to 30% too narrow, by our tests."], "values": {"trapping_energy_eV": 0.0}, "structure": {"cell": {"a": 9.001, "c": 6.933}, "sites": [["Na", "6c", 0.146, 0.854, 0], ["Na", "6c", 0.467, 0.533, 0.3301], ["Mg", "2b", "1/3", "2/3", 0.713], ["S", "2b", "1/3", "2/3", 0.0632], ["S", "6c", 0.1856, 0.8144, 0.6041]], "relaxed_in": "r²SCAN", "starting_structure": "a guess, made by putting other elements into another crystal's structure, and relaxing or resizing it with learned potentials"}, "ground_state": {"method": "r²SCAN", "program": "our DFT code", "energy_above_hull_meV_per_atom": 0, "magnetic_order": "none"}, "notes_on_the_results": {"notes": ["The supercell has 66 atoms, and its images lie 11.4 Å apart. In that cell, at one mean-value k-point, away from Γ, VASP relaxed three starting distortions with PBEsol, in which none bound the electron, and then the likeliest of them with r²SCAN. In r²SCAN, at that k-point, the undistorted cell's lowest empty orbital is 59% on S, 35% on Na and 6% on Mg, counting only what lies within spheres about the atoms, which would miss much of it if it is s-like.", "No self-trapped electron was found. From the likeliest starting structure it spread too far to count as localised in both functionals, even when the forces that it exerts on the atoms were artificially increased. So the trapping energy is given as 0. A large polaron, wider than the cell, isn't ruled out."]}, "run_times": {"this_property": ["Our DFT code, r²SCAN single point (22 atoms, 36 k-points): 21 s on 4 vCPUs (Intel Xeon).", "Our DFT code, r²SCAN DFPT Γ-point phonons, permittivity and Born charges with their ground state (22 atoms, 36 k-points, further k-points of its own for the field's response): 86 s on 16 vCPUs (Intel Xeon)."]}}